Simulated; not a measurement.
{"formula": "Tl2SnAs2O6", "space_group": "P-3m1", "property": "electric field gradients and quadrupole couplings", "method": {"name": "r²SCAN+rVV10", "program": "dft", "known_error": "In our tests on 74 crystals, 83 quadrupole couplings of various elements lay typically 10% from the measured ones, and within 25% four times in five, though small ones can be far off."}, "notes": ["The gradients are for atoms at rest. Vzz is the tensor's principal value of largest size. A coupling is the size of eQVzz/h, for the isotope's tabulated quadrupole moment Q (Stone, IAEA, INDC(NDS)-0833, 2021).", "Spin–orbit coupling is left out, which can move the gradients at and beside Tl and Sn. In our tests it moved some heavy elements' by next to nothing, and Bi's in Bi₂Se₃ by over half.", "We haven't compared a gradient at Tl with measurement, so the known error doesn't cover it.", "The remaining notes are on the crystal's structure and ground state.", "The gap in r²SCAN+rVV10 is typically 20 to 30% too narrow, by our tests.", "With spin–orbit coupling a gap in r²SCAN+rVV10 is usually too narrow, so it needn't be nearer the real one than the gap without."], "structure": {"cell": {"a": 5.566, "c": 6.802}, "sites": [["Tl", "2d", "1/3", "2/3", 0.3806], ["Sn", "1a", 0, 0, 0], ["As", "2d", "1/3", "2/3", 0.9332], ["O", "6i", 0.171, 0.829, 0.8125]], "relaxed_in": "r²SCAN+rVV10", "starting_structure": "a calculated one, made by putting other elements into a structure from the Materials Project or the Crystallography Open Database and relaxing it with the learned potential PET-OMat"}, "values": {"sites": {"Tl": {"Vzz_1e21_V_per_m2": -18.9, "asymmetry": 0.0}, "Sn": {"Vzz_1e21_V_per_m2": 1.52, "asymmetry": 0.0}, "As": {"Vzz_1e21_V_per_m2": -23.5, "asymmetry": 0.0, "Vzz_axis": "along c", "isotope": "75As", "quadrupole_coupling_size_MHz": 177, "highest_NQR_line_MHz": 88.4}, "O": {"Vzz_1e21_V_per_m2": 8.81, "asymmetry": 0.72, "isotope": "17O", "quadrupole_coupling_size_MHz": 5.45, "highest_NQR_line_MHz": 1.51}}}, "ground_state": {"method": "r²SCAN+rVV10", "program": "dft", "energy_above_hull_meV_per_atom": 17, "magnetic_order": "none"}, "notes_on_the_results": {"notes": ["By Löwdin's projections, As's p orbital along the axis of Vzz holds 0.99 electrons, and the two across it 0.63 each on average. These counts move charge from anions to cations, so they compare only between sites with like neighbours, and to about 0.03 electron. In our tests such counts followed large changes of a gradient, but not always those of about 10%."]}, "run_times": {"this_property": ["r²SCAN+rVV10 single point with electric field gradients (11 atoms, 288 k-points): 8 s on 4 vCPUs (AMD EPYC).", "r²SCAN+rVV10 single point (11 atoms, 288 k-points): 16 s on 4 vCPUs (AMD EPYC).", "Together these used 96 vCPU-seconds."]}}